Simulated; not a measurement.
{"property": "capture of carriers at a defect's level", "host": "wurtzite ZnO", "formula": "ZnO", "space_group": "P6_3mc", "defect": "a vacancy of Zn next to an interstitial H", "symbol": "v_Zn–H_i", "level": "(+1/0)", "series": ["Capture at the levels of v_Zn–H_i in wurtzite ZnO", "Capture at the (+1/0) level of v_Zn in wurtzite ZnO, alone and with a neighbouring defect", "Capture at the (+1/0) level of H_i in wurtzite ZnO, alone and with a neighbouring defect"], "method": "Every value is calculated by DFT, and not measured, in our plane-wave PAW DFT code. Each is under its method's name: the screened hybrid HSE06; DD-r²SCAN, which is r²SCAN with a share of 1/ε∞ = 0.229 of unscreened exact exchange; the middle-range hybrid HISS; or plain r²SCAN, whose gap is too narrow. The cell has 140 sites, on r²SCAN's lattice, with one mean-value k-point and smooth cutoffs centred on 510 eV (HSE06 and HISS) and 540 eV (DD-r²SCAN and r²SCAN). Each charge's start came from a search of many sites, shapes and spins in r²SCAN and HSE06, on an earlier build. HSE06 relaxed those starts. To find two states that a downhill path joins, one charge's structure is then given the other charge and relaxed. Each method relaxed both states at those spins, and followed each along the line through the minima, with closed shells kept unpolarised. Lower electronic states were searched for at both minima's structures, and not at the other points. The points take a looser SCF tolerance than the default, which moved a test's energy by under 0.2 meV. Where the carrier leaves its orbital on the defect, the difference of the two curves is extended as a straight line. Levels have Kumagai and Oba's correction (Phys. Rev. B 89, 195205), and count from that method's own band edges. The ions beyond the cell are added, as a second vibration that a point charge displaces, to the relaxation energies, Huang–Rhys factors, light, barriers and cross-sections. Cross-sections follow Alkauskas, Yan and Van de Walle (Phys. Rev. B 90, 075202), on each method's anharmonic curves. All take HSE06's electron–phonon coupling with the bands within 26 meV of the edge, uncorrected for the cell's charge, and a point charge's Sommerfeld factor at HSE06's harmonic mean mass. That analysis is by our own code. There is no spin–orbit coupling, dispersion term, vibrational entropy or narrowing of the gap by vibrations.", "lab_check": {"result": "This kind missed most of the marks that were set before it was compared with measurements. Only its levels passed. The figures are HSE06's, mostly for Si, Ge and GaN, and no gate oxide or silicon nitride was checked.", "levels": "Passed in HSE06 and DD-r²SCAN, and missed in the other two. 55 of 57 were found, and missed by 0.13 eV on average (10% of the gap), and by up to 0.67. DD-r²SCAN's missed by 0.13, HISS's by 0.18 and r²SCAN's by 0.28. Differences within a host missed by 0.14 eV, which is 90% of their mean size, though those over 0.2 eV had the right sign in 93% of pairs. The only three in oxides (Ga₂O₃ and ZnO) were all about 0.4 eV too shallow (34 to 71% of their depth). HSE06's gaps of GaN and AlN are 8% too narrow, and the other hybrids' 5 to 16% too wide. Oxides' gaps may be further off.", "relaxation_energies": "Missed. 20 were too large by 0.17 eV on average (53% of the measured mean), as an offset and not a factor, and the other hybrids' were larger still. In GaN about 0.07 eV of that comes from how the measured ones are defined. Changes within a host were good to 28%, and those over 0.1 eV had the right sign in 96% of pairs. Ten phonon energies were 37% too low, largely as they leave out the ions beyond the cell.", "light": "Missed. All 16 energies were too low, by 0.45 eV on average (17%; DD-r²SCAN's missed by 12% and HISS's by 11%) and by up to 1.3 in ZnO, though changes over 0.2 eV within a host all had the right sign. Ten widths in GaN were within 11% on average, but their order was unreliable.", "cross_sections": "Missed badly. 30 of 44 got a value. The 16 that release under three times their relaxation energy were off by a median factor of 10, and by up to 10⁵. The other 14 were off by a median factor of about 6,000, and by up to 10¹⁰ or more, nearly all too low, as were all 7 at attractive centres.", "barriers": "Missed. The cross-sections' own had a value for only 11, which missed by 0.02 eV on average, or as much as their size. Of the 16 classical barriers on the curves, 8 were under 0.1 eV, and the rest were 0.12 to 2.3 eV. So a high barrier or a small cross-section here doesn't show that the real capture is slow."}, "known_error": "A random sample, of 69 levels of 25 defects, was repeated in HSE06 in a cell about twice as large, at one k-point. In gaps over 2 eV the levels moved by 0.3% of the gap on average, the relaxation energies by 1.5% of their mean and the barriers by 5% of theirs. In narrower gaps those were 1.3%, 7% and 27%, the last mostly in a few cases. Cross-sections typically moved under twofold, but at worst by over 10⁵ (in Ge). By the later, fuller set of those repeats, about one in nine distances between the minima, and one in seven Huang–Rhys factors, moved by 10% or more. Searching 26 crossings in all coordinates changed their barriers by about 20% of their mean, and lowered 5 by over 0.1 eV. In a small cell, VASP's HSE06 repeated 172 sums of the two relaxation energies to 0.3% of their mean in the wider gaps, and to 0.5% in the narrower. In one more it ended in another electronic state, and was 55% higher. A barrier that rests on an extended curve is rough. Searching 61 defects again, with three times the random moves, found a lower state at 7 of their 183 stable charges (4%).", "definitions": "Q is the mass-weighted distance along the straight line from the higher charge's minimum (x = 0) to the lower's (x = 1). A charge's relaxation energy is its energy at the other's structure above its own minimum. Its phonon energy is from the cell's curvature along Q about that minimum, and its Huang–Rhys factor counts the phonons in its relaxation. A barrier on the curves is the least classical energy at which the two states meet, with the carrier at its band's edge. Tunnelling or a crossing off the line can make a real activation energy far lower, and a repulsive centre's field adds to it. Marcus's is (released − λ)²/4λ, for the mean relaxation energy λ, where the two are within twofold. A capture is inverted if it releases more than the final charge's relaxation energy. Light's energies are vertical ones, between the level and that band's edge. They're given where they lie in the gap and both charges keep the carrier on the defect, and don't show that it glows. A width is at half height, for a Gaussian. It takes one vibration along the line for all those in the cell, and so is narrower than they would give wherever soft and stiff ones both take part. A cross-section is for direct capture by many phonons alone, into one final structure, and is the coefficient over √(3kT/m), with the density-of-states mass. It leaves out capture through excited or hydrogen-like states, other vibrations, Auger capture and light, so a real one can be far larger. The carrier is taken to be in its band, though many oxides trap holes by themselves. A host's atom between the sites, with an empty site beside it, has sometimes just swung aside by about 1 Å, with its bonds whole. A small v is a vacancy.", "notes_with_values_in_HSE06_unless_they_name_another_method": ["Some of these results are doubtful; see the notes after them."], "band_gap_eV": {"HSE06": 2.54, "DD-r²SCAN": 3.35, "HISS": 3.46, "r²SCAN": 1.26}, "level_above_valence_band_eV": {"HSE06": 0.25, "DD-r²SCAN": 0.76, "HISS": 0.76}, "distance_between_the_minima_u½Å": {"HSE06": 2.96, "DD-r²SCAN": 3.12, "HISS": 3.21}, "longest_move_of_an_atom_Å": {"HSE06": 0.23, "DD-r²SCAN": 0.22, "HISS": 0.22}, "part_of_each_relaxation_energy_from_ions_beyond_the_cell_eV": 0.21, "states": [{"charge": 1, "net_spin_μB": 2, "structure_in_HSE06": "One H lies between the sites, with 1 O at 0.97 Å. A 4-fold site of Zn is empty, 1.01 Å from the H.", "relaxation_is_a_rough_one_from_an_extended_curve_in": "HSE06", "relaxation_energy_eV": {"HSE06": 0.67, "DD-r²SCAN": 0.74, "HISS": 0.96}, "phonon_energy_meV": {"HSE06": 22, "DD-r²SCAN": 24, "HISS": 25}, "Huang_Rhys_factor": {"HSE06": 24.0, "DD-r²SCAN": 25.0, "HISS": 33.0}}, {"charge": 0, "net_spin_μB": 1, "structure_in_HSE06": "One H lies between the sites, with 1 O at 0.97 Å. A 4-fold site of Zn is empty, 0.99 Å from the H.", "relaxation_energy_eV": {"HSE06": 0.76, "DD-r²SCAN": 0.99, "HISS": 1.12}, "phonon_energy_meV": {"HSE06": 26, "DD-r²SCAN": 27, "HISS": 28}, "Huang_Rhys_factor": {"HSE06": 24.0, "DD-r²SCAN": 32.0, "HISS": 35.0}}], "electron_capture": {"reaction": "v_Zn–H_i(+1) + e⁻ → v_Zn–H_i(0)", "centre": "attractive", "energy_released_eV": {"HSE06": 2.3, "DD-r²SCAN": 2.59, "HISS": 2.7}, "barrier_rests_on_an_extended_curve_in": "HSE06, DD-r²SCAN and HISS", "barrier_on_the_curves_eV": {"HSE06": "0.8 to 1.3, by where the extension begins"}, "Marcus's_barrier_eV": {"HSE06": 0.88, "DD-r²SCAN": 0.86, "HISS": 0.66}, "emitted_light_eV": {"HSE06": 1.53, "DD-r²SCAN": 1.6, "HISS": 1.58}, "its_width_at_0_K_eV": {"DD-r²SCAN": 0.43, "HISS": 0.47}, "absorbed_light_that_frees_the_carrier_eV": {"DD-r²SCAN": 3.33}, "doubts_on_the_cross_section": "The coupling was taken at a minimum beyond the stretch over which the curves follow one orbital, so it may be another orbital's. An attractive centre often captures much faster through its hydrogen-like states.", "direct_multiphonon_cross_section_at_300_K_cm²": {"DD-r²SCAN": 1.8e-22, "HISS": 1.7e-21}, "its_range_among_the_hybrids_in_decades": 1.0, "in_HSE06": {"coupling_eV_per_u½Å": 0.011, "coupling_taken_at": "v_Zn–H_i(+1)", "Sommerfeld_factor_at_300_K": 8.9}}, "hole_capture": {"reaction": "v_Zn–H_i(0) + h⁺ → v_Zn–H_i(+1)", "centre": "neutral", "energy_released_eV": {"HSE06": 0.25, "DD-r²SCAN": 0.76, "HISS": 0.76}, "barrier_rests_on_an_extended_curve_in": "HSE06 and DD-r²SCAN", "barrier_on_the_curves_eV": {"HSE06": 0.07, "DD-r²SCAN": 0.0, "HISS": 0.01}, "Marcus's_barrier_eV": {"HSE06": 0.08, "DD-r²SCAN": 0.0, "HISS": 0.02}, "absorbed_light_that_frees_the_carrier_eV": {"HSE06": 1.01, "DD-r²SCAN": 1.75, "HISS": 1.88}, "doubts_on_the_cross_section": "The coupling was taken at a minimum beyond the stretch over which the curves follow one orbital, so it may be another orbital's.", "direct_multiphonon_cross_section_at_300_K_cm²": {"HSE06": 8.6e-16, "DD-r²SCAN": 1.8e-14, "HISS": 1.1e-14}, "its_range_among_the_hybrids_in_decades": 1.3, "in_HSE06": {"coupling_eV_per_u½Å": 0.024, "coupling_taken_at": "v_Zn–H_i(+1)", "Sommerfeld_factor_at_300_K": 1.0, "coefficient_at_300_K_cm³_per_s": 7.7e-09, "cross_section_cm²": {"150 K": 3.9e-16, "450 K": 1.2e-15}, "its_activation_energy_near_300_K_eV": 0.03}}, "agreement_between_methods": {"the_level_lies": {"in the gap's lower half": "HSE06, DD-r²SCAN and HISS"}, "the_lower_barrier_on_the_curves_is": {"the hole's": "DD-r²SCAN and HISS"}, "the_electron's_capture_is": {"inverted": "HSE06, DD-r²SCAN and HISS"}, "the_hole's_capture_is": {"not inverted": "HSE06 and HISS", "inverted": "DD-r²SCAN"}, "range_of_λ_among_the_hybrids_as_percent_of_its_mean": 37}, "atoms_in_HSE06": {"orbital_that_takes_the_carrier": "By Löwdin's projections at x = 0.5 and one k-point, which can make like atoms differ, it has 59% on O3 (mostly p) and 8% on O2 (mostly p), and 5% on the half of the atoms that is furthest from the defect.", "bonds_and_near_distances_that_change_most_Å_from_+1_to_0": ["O3–O1 3.434 → 3.210", "O3–O4 3.648 → 3.479", "O2–O1 3.065 → 3.210", "Zn3–O3 2.021 → 1.905", "Zn5–O3 2.010 → 1.908", "O3–Zn4 2.008 → 1.909", "Zn4–O6 1.950 → 2.007", "Zn3–O5 1.939 → 1.994", "Zn5–O7 1.948 → 2.001"], "shortest_distances_between_a_vacancy's_neighbours_Å": ["O–O 3.07 → 3.21 (3.21 in the perfect crystal)", "O–O 3.43 → 3.21 (3.24 in the perfect crystal)", "O–O 3.34 → 3.30 (3.21 in the perfect crystal)", "O–O 3.34 → 3.46 (3.21 in the perfect crystal)", "O–O 3.44 → 3.44 (3.24 in the perfect crystal)", "O–O 3.65 → 3.48 (3.24 in the perfect crystal)"], "columns": "atom | place at x = 0, in Å from the defect's middle | move to x = 1, in Å | moments at x = 0 and 1, in μB | Bader charges likewise", "nearest_atoms": ["H1 | -0.44 -0.25 -0.05 | 0.12 -0.07 -0.16 | 0.00 0.00 | 0.61 0.62", "O1 | -1.17 -0.68 -0.53 | 0.02 -0.01 -0.04 | 0.00 0.00 | -1.28 -1.29", "O2 | 0.41 0.24 1.93 | -0.02 0.02 0.15 | 0.05 0.01 | -1.27 -1.29", "O3 | 2.26 -0.80 -0.66 | -0.20 0.10 0.05 | 0.81 0.01 | -0.79 -1.29", "O4 | 0.44 2.36 -0.66 | 0.00 0.01 0.00 | 0.81 0.80 | -0.79 -0.79", "Zn1 | -1.18 -2.62 0.09 | 0.02 0.00 -0.01 | 0.00 0.00 | 1.32 1.31", "Zn2 | -2.86 0.29 0.09 | 0.05 -0.01 0.00 | 0.00 0.00 | 1.32 1.32", "O5 | 0.45 0.26 -3.19 | 0.00 -0.01 -0.03 | 0.01 0.01 | -1.30 -1.30", "Zn3 | 2.06 -0.68 -2.67 | 0.00 -0.01 0.15 | 0.02 0.00 | 1.32 1.30", "Zn4 | 3.75 0.30 0.10 | -0.16 -0.08 -0.06 | 0.02 0.00 | 1.32 1.30", "Zn5 | 2.05 -2.65 0.10 | -0.01 0.15 -0.05 | 0.02 0.00 | 1.32 1.30", "O6 | 5.29 -0.69 -0.58 | 0.00 0.01 0.01 | 0.03 0.00 | -1.29 -1.31", "O7 | 3.68 -3.48 -0.58 | -0.01 -0.01 0.01 | 0.03 0.00 | -1.29 -1.31"]}, "curves_in_HSE06": {"columns": "x | Q in u½Å | the cell's energy in eV above its own minimum, of v_Zn–H_i(+1) | of v_Zn–H_i(0). Brackets mark a point that the curve leaves out, as one charge's electrons are changing their state there or before it, and a dash one that wasn't obtained.", "points": ["-2.17 | -6.41 | 2.596 | –", "-1.60 | -4.73 | 1.401 | –", "-1.06 | -3.14 | 0.607 | –", "-0.55 | -1.63 | 0.161 | (0.917)", "0.00 | 0.00 | 0.000 | (0.555)", "0.25 | 0.74 | 0.030 | 0.355", "0.50 | 1.48 | 0.109 | 0.167", "0.75 | 2.22 | (0.215) | 0.043", "1.00 | 2.96 | (0.322) | 0.000", "1.45 | 4.30 | (0.554) | 0.149", "1.91 | 5.64 | – | 0.608", "2.37 | 7.00 | – | 1.406", "2.85 | 8.42 | – | 2.605"]}, "host_crystal": {"primitive_cell_Å": ["3.2354 0.0000 0.0000", "-1.6177 2.8020 0.0000", "0.0000 0.0000 5.2115"], "supercell_matrix": [[2, 4, -1], [1, -3, -1], [-4, -3, -1]], "nearest_image_Å": 12.4, "means_over_directions_in_r²SCAN": {"optical_permittivity": 4.36, "static_permittivity": 9.08, "mean_longitudinal_optical_phonon_meV": 70}, "masses_of_one_band_and_valley_in_HSE06": {"electron": {"density_of_states": 0.25, "harmonic_mean": 0.25}, "hole": {"density_of_states": 1.7, "harmonic_mean": 0.7}}}, "notes_on_the_results": {"notes_with_values_in_HSE06_unless_they_name_another_method": ["In HSE06 the range of the electron's barrier includes an extension from a point at which two orbitals seem to mix, which tends to be too high.", "In HSE06 and DD-r²SCAN the carrier changes its orbital on the defect between the minima. The curves keep to one orbital, so barriers beyond that change are less sure.", "In r²SCAN a carrier spread over the cell on relaxing, so there are no values."]}, "run_times": ["HSE06 relaxation and search for lower electronic states in our DFT code, 3 runs (140 atoms): 22 to 37 s each on one H100.", "HSE06 in our DFT code: both charges' relaxations, the points of both curves, and the searches for lower electronic states (140 atoms): 199 s on one H100.", "HSE06 relaxation of the perfect supercell, and band edges in the primitive cell, in our DFT code (140 atoms): 13 s on one H200.", "HSE06 electron–phonon couplings with the band edges in our DFT code (140 atoms): 141 s on one H100.", "DD-r²SCAN in our DFT code: both charges' relaxations, the points of both curves, and the searches for lower electronic states (140 atoms): 264 s on one H100.", "DD-r²SCAN relaxation of the perfect supercell, and band edges in the primitive cell, in our DFT code (140 atoms): 17 s on one H200.", "HISS in our DFT code: both charges' relaxations, the points of both curves, and the searches for lower electronic states (140 atoms): 252 s on one H100.", "HISS relaxation of the perfect supercell, and band edges in the primitive cell, in our DFT code (140 atoms): 26 s on one H200.", "r²SCAN in our DFT code: both charges' relaxations, the points of both curves, and the searches for lower electronic states (140 atoms): 846 s on 32 vCPUs (AMD EPYC 9755).", "r²SCAN relaxation of the perfect supercell, and band edges in the primitive cell, in our DFT code (140 atoms): 12 s on 32 vCPUs (AMD EPYC)."]}